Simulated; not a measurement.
{"reaction": "Hf(NMe2)4(NHMe2) → Hf(NMe2)4 + HNMe2", "what": "Loss of NHMe2 from tetrakis(dimethylamido)(dimethylamine)hafnium as a neutral molecule, in the gas", "ligands": {"NMe2": "dimethylamido", "NHMe2": "dimethylamine"}, "about": "Each species is calculated as one uncharged molecule in vacuum, in its lowest form found, whatever its form in a real solid, liquid or vapour. Molecules are chosen to fill series, and some have never been made.", "series": ["Loss of NHMe2 from M(NMe2)4(NHMe2) as a neutral molecule, in the gas", "Loss of L from Hf(NMe2)4L as a neutral molecule, in the gas", "Loss of NHMe2 from Hf(NHMe2)Z4 as a neutral molecule, in the gas"], "method": {"program": "The DFT code, in Gaussian basis sets, with all electrons and scalar relativity (X2C).", "structures": "Shapes, conformers and spins were searched with the learned potential OrbMol-v2. The lowest few of each spin were then relaxed in PBE0-D3(BJ), which also gave the harmonic vibrations. That used x2c-TZVPPall on C and H, and the energies' basis on other atoms.", "energies": "Single points on those structures, each with a search for lower electronic states, in x2c-TZVPPall (quadruple zeta from K on) with added diffuse functions, and with no counterpoise correction. Open shells are unrestricted, and so is a singlet where that lowers it. Each species has the spin that is lowest in ωB97M-V, which is the main method. ωB97M(2) is a double hybrid.", "thermal_terms": "An ideal gas at 1 bar, of rigid rotors with PBE0-D3(BJ)'s unscaled harmonic vibrations. The entropy of modes under about 100 cm⁻¹ is damped by Grimme's formula. Only one conformer counts, so entropies and free energies of floppy molecules are rough. All the methods share these terms, and the spin–orbit shift.", "charges_and_bond_orders": "Intrinsic charges and spin populations come from the DFT code's own form of intrinsic atomic orbitals, and bond orders are Wiberg–Mayer indices in similar orbitals.", "spin_orbit_coupling": "Its shift is that of self-consistent two-component PBE0, in a triple-zeta basis with spin–orbit core potentials on heavy atoms. A light degenerate radical has its first-order lowering instead, and a free F, Cl or Br atom has its hydride's shift plus that lowering (an atom's from the DFT code's built-in PBE atom)."}, "check_against_measurements": "This reaction counts as unchecked, as the check had too few cases like it. On 25 measured binding enthalpies of neutral ligands (mostly CO on transition metals, and amines and ethers on group 13), ωB97M-V is off by a mean of 13 kJ/mol (12%), and misses the marks that were set beforehand.", "check_of_the_search": "Of 139 random reactions that were searched again, with 2.5 times the effort and other random starts, 0 of 263 species and 2 of 32 saddles came out over 4 kJ/mol lower. The largest fall in a barrier was 41 kJ/mol (13%). The reaction enthalpies moved by a mean of 0.1 kJ/mol (0.04%). That leaves out 1 whose repeat hadn't ended.", "products_less_reactants": {"enthalpy_at_298_K_kJ_per_mol": {"ωB97M-V": 63.0, "PBE0-D3(BJ)": 54.5, "r²SCAN-D4": 54.8, "ωB97M(2)": 62.4}, "agreement": "The 4 values agree on its sign. They span 9 kJ/mol, or 14% of ωB97M-V's.", "its_parts_kJ_per_mol": {"ωB97M-V electronic energy": 69.4, "spin–orbit shift": -0.2, "PBE0-D3(BJ) zero-point energy": -7.9, "heating to 298 K": 1.8}, "PBE0-D3(BJ)_entropy_at_298_K_J_per_mol_K": 196, "ωB97M-V_Gibbs_energy_at_1_bar_kJ_per_mol": {"298 K": 5, "500 K": -34, "700 K": -72}, "D3(BJ)_dispersion's_part_of_PBE0's_value_kJ_per_mol": 33.9}, "the_broken_bond_in_PBE0-D3(BJ)": {"ligand": "NHMe2", "distances_Å": {"Hf–N": 2.528}, "bond_order": 0.23, "relaxed_force_constant_N_per_m": 53, "ligand's_intrinsic_charge_e": 0.14, "ligand's_Bader_charge_e": 0.04, "electronic_energy_to_part_the_unrelaxed_fragments_kJ_per_mol": 98, "their_relaxation_afterwards_kJ_per_mol": {"the rest": -35, "the ligand": -2}}, "ceilings_on_the_rate": {"method": "A rough ceiling, as no path was searched: the equilibrium constant, times the rate at which the two products would rejoin if every collision of hard spheres 5 Å across did so, and at most kT/h. A barrier to rejoining, a change of spin or the need to line up makes the real rate lower, perhaps by powers of ten. It's the forward rate alone, in the high-pressure limit, so a small molecule at a reactor's pressure can be far slower, and a surface far faster. The rates aren't checked against measurements, and an error of 10 kJ/mol changes one 8-fold at 300 °C. The methods share their entropies, whose error can be tenfold too, and isn't in the spread.", "200 °C": "In every method it's at the cap that kT/h sets, 10^13.0 per s, so the energies don't limit it.", "300 °C": "In every method it's at the cap that kT/h sets, 10^13.1 per s, so the energies don't limit it.", "400 °C": "In every method it's at the cap that kT/h sets, 10^13.1 per s, so the energies don't limit it."}, "species": [{"species": "Hf(NMe2)4(NHMe2)", "name": "tetrakis(dimethylamido)(dimethylamine)hafnium", "formula": "C10H31HfN5", "spin": "singlet", "starts_relaxed": {"by the learned potential": 56, "by DFT, until clearly higher": 1}, "in_PBE0-D3(BJ)": {"bonds_to_the_centre": [{"ligand": "NMe2", "count": 3, "distances_Å": {"Hf–N": 2.067}, "bond_order": 0.89, "relaxed_force_constant_N_per_m": 260, "ligand's_intrinsic_charge_e": -0.39}, {"ligand": "NMe2", "count": 1, "distances_Å": {"Hf–N": 2.055}, "bond_order": 0.92, "relaxed_force_constant_N_per_m": 267, "ligand's_intrinsic_charge_e": -0.37}, {"ligand": "NHMe2", "count": 1, "distances_Å": {"Hf–N": 2.528}, "bond_order": 0.23, "relaxed_force_constant_N_per_m": 53, "ligand's_intrinsic_charge_e": 0.14}], "angles_degrees": {"N–Hf–N": [83, 84, 94, 97, 98, 118, 119, 178]}, "centre's_charge_e": {"intrinsic": 1.36, "Bader": 2.49}, "dipole_moment_D": 3.69, "highest_filled_level_eV": -5.1, "orbital_gap_eV": 4.69, "zero_point_energy_kJ_per_mol": 1102.6, "entropy_at_298_K_J_per_mol_K": 708, "strongest_harmonic_infrared_bands_[cm⁻¹,km/mol]": [[989, 510], [1281, 161], [2934, 364], [2947, 725], [2975, 417]], "atoms_Å": "Hf 0.000 0.000 0.000; C 1.047 -1.572 2.425; N 1.278 -0.441 1.563; C 2.516 0.210 1.886; H 0.143 -2.107 2.126; H 0.929 -1.273 3.480; H 1.879 -2.292 2.389; H 3.366 -0.489 1.854; H 2.517 0.654 2.897; H 2.749 1.010 1.177; C -1.486 -2.701 -0.828; N -0.286 -1.933 -0.660; C 0.873 -2.688 -1.063; H -1.639 -3.006 -1.876; H -2.358 -2.125 -0.518; H -1.468 -3.631 -0.235; H 0.989 -3.612 -0.474; H 0.826 -2.986 -2.122; H 1.789 -2.103 -0.930; C 1.945 1.621 -1.889; N 0.790 0.783 -1.741; C 0.265 0.399 -3.028; H 2.730 1.137 -2.491; H 1.717 2.579 -2.388; H 2.400 1.859 -0.922; H -0.571 -0.294 -2.914; H 1.024 -0.104 -3.647; H -0.093 1.268 -3.603; C -2.636 -0.106 1.604; N -1.992 0.318 0.391; C -2.941 0.755 -0.597; H -3.206 0.708 2.081; H -3.347 -0.929 1.431; H -1.902 -0.458 2.335; H -3.665 -0.033 -0.855; H -3.529 1.623 -0.255; H -2.436 1.050 -1.522; C -0.440 3.317 0.011; N 0.284 2.365 0.849; C -0.146 2.463 2.241; H -1.499 3.060 0.030; H -0.089 3.243 -1.017; H -0.325 4.348 0.366; H 1.270 2.596 0.809; H -0.024 3.477 2.640; H -1.200 2.191 2.298; H 0.421 1.760 2.850"}}, {"species": "Hf(NMe2)4", "name": "tetrakis(dimethylamido)hafnium (TDMAH)", "formula": "C8H24HfN4", "spin": "singlet", "starts_relaxed": {"by the learned potential": 32, "by DFT, until clearly higher": 2}, "in_PBE0-D3(BJ)": {"bonds_to_the_centre": [{"ligand": "NMe2", "count": 4, "distances_Å": {"Hf–N": 2.037}, "bond_order": 0.95, "relaxed_force_constant_N_per_m": 295, "ligand's_intrinsic_charge_e": -0.35}], "angles_degrees": {"N–Hf–N": [109, 110]}, "centre's_charge_e": {"intrinsic": 1.38, "Bader": 2.45}, "dipole_moment_D": 0.01, "highest_filled_level_eV": -5.77, "orbital_gap_eV": 5.47, "zero_point_energy_kJ_per_mol": 851.6, "entropy_at_298_K_J_per_mol_K": 632, "strongest_harmonic_infrared_bands_[cm⁻¹,km/mol]": [[989, 544], [1214, 177], [1290, 211], [2962, 997], [2994, 418]], "atoms_Å": "Hf 0.000 0.000 0.000; C -2.978 0.730 -0.700; N -1.653 0.371 -1.131; C -1.562 0.243 -2.564; H -3.298 1.694 -1.122; H -3.725 -0.018 -1.006; H -3.022 0.812 0.388; H -2.258 -0.514 -2.956; H -0.553 -0.059 -2.868; H -1.789 1.190 -3.077; C 2.290 -1.946 -0.928; N 0.897 -1.706 -0.658; C 0.079 -2.859 -0.944; H 2.461 -2.215 -1.982; H 2.885 -1.056 -0.715; H 2.688 -2.770 -0.318; H -0.980 -2.644 -0.759; H 0.353 -3.722 -0.319; H 0.166 -3.176 -1.994; C 2.376 1.677 0.791; N 1.301 1.558 -0.163; C 1.300 2.635 -1.117; H 2.343 0.863 1.524; H 2.324 2.622 1.354; H 3.363 1.642 0.306; H 0.472 2.526 -1.822; H 1.192 3.615 -0.628; H 2.233 2.668 -1.699; C -0.897 0.944 2.714; N -0.543 -0.226 1.950; C -0.604 -1.430 2.736; H -0.818 1.850 2.104; H -1.929 0.893 3.092; H -0.238 1.082 3.585; H -0.325 -2.298 2.136; H 0.078 -1.389 3.599; H -1.614 -1.607 3.134"}}, {"species": "HNMe2", "name": "dimethylamine", "formula": "C2H7N", "smiles": "CNC", "spin": "singlet"}], "run_times": ["search over shapes, conformers and spins, with the learned potential OrbMol-v2, 3 runs (10 to 47 atoms): 16 to 931 s each on 4 vCPUs (AMD EPYC).", "PBE0-D3(BJ) relaxations and vibrations, in the DFT code (47 atoms): 648 s on 32 vCPUs (AMD EPYC).", "single points in four functionals, with PBE0's charges and bond orders, in the DFT code (47 atoms): 301 s on 32 vCPUs (AMD EPYC).", "PBE0-D3(BJ) relaxations and vibrations, in the DFT code (37 atoms): 608 s on 16 vCPUs (AMD EPYC).", "single points in four functionals, with PBE0's charges and bond orders, in the DFT code (37 atoms): 178 s on 16 vCPUs (AMD EPYC).", "PBE0-D3(BJ) relaxations and vibrations, in the DFT code (10 atoms): 17 s on 4 vCPUs (AMD EPYC).", "single points in four functionals, with PBE0's charges and bond orders, in the DFT code (10 atoms): 28 s on 4 vCPUs (AMD EPYC).", "PBE0 single points without and with spin–orbit coupling, in the DFT code, 2 runs (37 to 47 atoms): 15 to 60 s each on 16 vCPUs (AMD EPYC).", "PBE0 single points without and with spin–orbit coupling, in the DFT code (10 atoms): 4 s on 4 vCPUs (AMD EPYC).", "PBE0-D3(BJ) single points of the two unrelaxed fragments, in the DFT code (37 atoms): 38 s on 16 vCPUs (AMD EPYC)."]}